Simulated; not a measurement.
{"formula": "K3WO3F3", "space_group": "R3", "property": "effective masses", "method": {"name": "r²SCAN without spin–orbit coupling or phonons, as the bare bands' conductivity masses, averaged over each edge's carriers at 300 K", "program": "The DFT code and BoltzTraP2 26.3.1"}, "notes": ["A carrier's mass is the harmonic mean over directions.", "The distance to the next band is the least at one k-point, among the states within 0.1 eV of the edge.", "A density-of-states mass gives the effective density of states at 300 K, and can lie under the conductivity mass where a band isn't parabolic.", "Spin–orbit coupling on its heavy atoms can change the masses markedly.", "Values are capped at 50 mₑ. A heavier mass is only rough, and the interpolation's noise can make it far too light.", "Coordinates of k are in the reciprocal axes of the conventional cell.", "The remaining notes are on the crystal's structure and ground state.", "In a wide-gap oxide of Ti, V, Nb, Ta, Mo or W, the gap in r²SCAN is typically 0 to 15% below the measured edge of absorption, by our tests."], "caution": "Some of these results are doubtful; see the notes after them.", "structure": {"cell": {"a": 6.231, "c": 15.25}, "sites": [["K", "3a", 0, 0, 0], ["K", "3a", 0, 0, 0.2362], ["K", "3a", 0, 0, 0.5019], ["W", "3a", 0, 0, 0.7468], ["O", "9b", 0.0503, 0.4506, 0.4643], ["F", "9b", 0.1243, 0.719, 0.3176]], "relaxed_in": "r²SCAN", "starting_structure": "a calculated one, made by putting other elements into a structure from the Materials Project or the Crystallography Open Database and relaxing it with the learned potential PET-OMat"}, "values": {"electron_mass_mₑ": 3.7, "electron_masses_by_direction_mₑ": {"in the ab plane": 3.0, "along c": 7.0}, "electron_density_of_states_mass_mₑ": 3.4, "effective_density_of_conduction_states_at_300_K_per_cm3": 1.6e+20, "conduction_bottom_at": "zone-boundary point k = (0, 0, 1.5)", "distance_to_the_next_conduction_band_eV": 0.36, "hole_mass_mₑ": "over 50", "hole_masses_by_direction_mₑ": {"in the ab plane": "over 50", "along c": "over 50"}, "hole_density_of_states_mass_mₑ": 42, "effective_density_of_valence_states_at_300_K_per_cm3": 6.9e+21, "valence_top_at": "zone-boundary point k = (0, 0, 1.5)", "distance_to_the_next_valence_band_eV": 0.17}, "ground_state": {"method": "r²SCAN", "program": "dft", "energy_above_hull_meV_per_atom": 0, "magnetic_order": "none"}, "notes_on_the_results": {"notes": ["Holes, whose edge lies at the zone-boundary point k = (0, 0, 1.5): 180 mₑ in the ab plane and 370 along c, with a harmonic mean of 220. Their density-of-states mass, with all bands and valleys, is 42.3 mₑ. At the edge's own wavevector, the next band lies 0.20 eV lower. Among the states within 0.1 eV of the edge, that vertical distance falls to about 0.17 eV."], "on_the_method": {"known_error": "We have no test on bands as narrow as its electrons' and holes', whose masses depend strongly on the functional, and whose real carriers often hop as small polarons."}}, "run_times": {"this_property": ["r²SCAN single point with band energies, 2 runs (10 atoms, 4×4×4 k-mesh): 27 s (bands at 85 k-points) and 28 s (bands at 60 k-points) on 4 vCPUs (Intel Xeon).", "r²SCAN single point with band energies, 2 runs (10 atoms, 4×4×4 k-mesh, bands at 320 k-points): 13 to 26 s each on 16 vCPUs (Intel Xeon).", "BoltzTraP2, band interpolation and Boltzmann transport (10 atoms, 6 bands, 113 irreducible k-points): 4 s on 4 vCPUs (AMD EPYC).", "Together these used 14 vCPU-minutes."]}}